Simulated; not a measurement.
{"film": "amorphous InGaZnO₄ (cooled at 270 K/ps)", "defect": "an oxygen vacancy", "method": "Plane-wave PAW DFT in VASP 6.6.1, with the potentials In_d, Ga_d_GW, Zn, O and H, at 450 eV, in a periodic amorphous cell of about 72 metal atoms, made self-consistent at the one k-point (¼, ¼, ¼). Each run begins with a rough one in PBEsol, which in a charged cell gives a BRMIX warning, as it starts from neutral atoms. Every run is a single point at a structure that r²SCAN relaxed in our DFT code, in a cell that a learned potential had quenched. A defect's structure is a minimum from a search about one site. It needn't be the lowest there, nor its charge the stable one. The cell has one defect for about 100 O, and a uniform background cancels any charge. Its O are matched to the perfect film's by the least movement, which also names any vacant site, and a distance from the defect is from the nearest of that site and its H. The O K edge is the absorption of X-rays by one O's 1s electron, in the dipole approximation, as the mean of three polarisations. The cell is made self-consistent, without spin, with a whole 1s electron or half of one taken from that O and from the cell, in the meta-GGA r²SCAN or LAK. With that density held, the empty levels are found at four special k-points. A line's energy is its level, plus the cost in total energy of the whole hole in the same functional, plus one constant for each method, which puts crystalline ZnO's highest peak at 537.6 eV, the median of seven published spectra, which span 1.1 eV. Lines are Gaussians, 1 eV wide at half height, and there are no vibrations or excitations of a second electron. Everything is for 528 to 548 eV. The edge is where the cross-section first reaches 0.25 Mb, the mean energy is weighted by it, and a peak is a maximum that stands out by 3% of the highest. An initial-state shift is the depth of r²SCAN's 1s level with no hole, less the mean in the perfect cell. For that, the levels of the half of the atoms that lie furthest from the defect are aligned with the perfect cell's. The O is the hydroxyl's, or at a vacancy the one within 4 Å whose level the vacancy changes most, up or down. It's compared with the O at the same site of the perfect film. A film's spectrum would be the mean over all its O. In, Ga and Zn count as bonded to O within 2.65, 2.35 and 2.5 Å, and to H within 2.45, 2.2 and 2.25, and H to O within 1.3.", "film's_making": "The film is modelled by 8 cubic, periodic and stoichiometric cells of 168 atoms, with no surface and no hydrogen of their own. A learned potential cooled each from a melt, at 270 K/ps from 1,900 to 700 K, at no pressure. r²SCAN relaxed the cells to zero pressure, though a cube keeps a shear stress of about 1 GPa, and aged them: it put a vacancy (neutral, and +2) or a proton at each O, or a hydride beside each metal atom, relaxed, undid that and relaxed again, and kept any form that was over 0.04 eV lower with no O–O or metal–metal bond. A wider search can still find lower ones. A sputtered or ALD film isn't made so, and its structure may differ.", "known_errors": "At three sites in r²SCAN with a whole hole, a 3×3×3 mesh in place of the four k-points changed the cross-section by 1% on average, and moved the edge and peaks by at most 0.1 eV, though a faint peak can come or go. No larger cell was tried, and no second code has repeated a spectrum.", "lab_check": "Six measured peaks of crystalline β-Ga₂O₃, In₂O₃ and Mg(OH)₂ were compared with our nearest ones. On the scale that we had fixed beforehand, from the highest peaks of ZnO and MgO, r²SCAN's with a whole hole were 1.0 eV off on average, or 30% of the peaks' spacing, which misses our bar of 15%. That matched different peaks of MgO, so after seeing the spectra we set the scale here on ZnO alone. On it the miss is 0.5 eV (15%) with a whole hole in either functional, which is no fresh test. Half a hole does as well on the oxides, but gives no separate first peak in the hydroxide. The heights weren't checked, and we found no measured spectrum of a film like these or of a defect.", "series": "O K edges: oxygen vacancies in amorphous InGaZnO₄ (cooled at 270 K/ps)", "cell": {"name": "cell 4, site 79", "atoms_with_no_defect": "In24 Ga24 Zn24 O96", "side_Å": 12.87, "film's_density_g/cm³": 5.75}, "charge": "0", "metals_about_the_vacant_site_in_the_perfect_film": "InGaZn2", "atoms_within_4_Å_of_the_defect_or_described_below,_by_their_numbers_in_this_cell,_xyz_in_Å": "the vacant site: 0.00 0.00 0.00; Ga 26: 0.90 -0.88 0.82; In 13: 0.83 1.00 -1.41; Zn 61: -1.58 -0.83 -1.21; Zn 58: -1.89 1.60 0.50; O 165: -0.52 -2.02 1.52; O 113: -0.85 2.41 -0.90; O 106: 1.42 0.09 2.38; O 139: -0.95 0.29 -2.61; O 81: -3.02 0.21 -0.24; O 73: 1.95 -2.38 0.17; O 87: -1.69 -2.67 -0.99; O 161: -1.51 1.84 2.35; O 121: 1.68 -0.58 -2.84; In 12: 0.50 1.98 2.90; O 148: 2.63 2.30 -0.90; Zn 67: -0.73 -3.62 0.39; Ga 27: -1.83 -1.79 2.78; O 122: 1.29 3.27 1.41; O 98: 3.75 -0.40 -0.64; Zn 60: -1.86 2.12 -2.69; In 4: 2.77 -2.07 -1.85", "O": "atom 81", "is": "the most changed O within 4 Å", "neighbours_(and_how_many_O_each_metal_has)": "Ga at 1.91 Å (4 O), Zn at 1.94 Å (3 O), Zn at 2.02 Å (3 O), Zn at 2.21 Å (6 O)", "from_the_defect_Å": 3.03, "in_the_perfect_film": "Ga at 1.87 Å (4 O), Zn at 1.99 Å (4 O), Zn at 2.07 Å (4 O), Zn at 2.15 Å (6 O)", "moved_from_there_Å": 0.05, "initial-state_shift_in_r²SCAN_eV": 0.53, "of_which_the_change_from_the_perfect_film_eV": 0.29, "absorption_in_the_perfect_film": {"cross-section_in_Mb_at_every_0.5_eV_from_528_eV": {"r²SCAN, whole hole": "0.00 0.00 0.00 0.00 0.00 0.00 0.01 0.04 0.12 0.29 0.47 0.69 0.85 0.93 1.12 1.17 1.01 0.98 1.19 1.22 1.07 0.85 0.65 0.50 0.43 0.40 0.39 0.38 0.35 0.33 0.30 0.29 0.31 0.31 0.28 0.28 0.32 0.35 0.34 0.33 0.33", "r²SCAN, half a hole": "0.00 0.00 0.00 0.00 0.00 0.01 0.03 0.08 0.17 0.28 0.43 0.59 0.65 0.78 0.98 1.07 1.01 1.10 1.32 1.46 1.47 1.32 1.04 0.79 0.64 0.58 0.54 0.51 0.48 0.43 0.38 0.39 0.39 0.35 0.33 0.36 0.39 0.39 0.39 0.38 0.35", "LAK, whole hole": "0.00 0.00 0.00 0.00 0.00 0.00 0.02 0.06 0.16 0.33 0.51 0.71 0.81 0.87 1.05 1.11 0.97 0.98 1.17 1.17 1.04 0.83 0.62 0.47 0.41 0.38 0.37 0.36 0.34 0.33 0.31 0.29 0.31 0.31 0.28 0.29 0.33 0.34 0.32 0.32 0.32"}, "peaks_in_eV_(and_Mb)": {"r²SCAN, whole hole": "535.3 (1.19), 537.3 (1.24)", "r²SCAN, half a hole": "535.4 (1.07), 537.7 (1.48), 546.2 (0.40)", "LAK, whole hole": "535.4 (1.12), 537.2 (1.20)"}, "edge_eV": {"r²SCAN, whole hole": 532.41, "r²SCAN, half a hole": 532.36, "LAK, whole hole": 532.28}, "mean_energy_eV": {"r²SCAN, whole hole": 538.4, "r²SCAN, half a hole": 538.8, "LAK, whole hole": 538.35}}, "absorption_with_the_defect": {"cross-section_in_Mb_at_every_0.5_eV_from_528_eV": {"r²SCAN, whole hole": "0.00 0.00 0.00 0.00 0.00 0.00 0.01 0.04 0.15 0.42 0.76 0.90 0.83 0.73 0.77 0.90 0.91 0.85 0.99 1.24 1.17 0.88 0.70 0.62 0.53 0.49 0.45 0.39 0.34 0.32 0.32 0.30 0.31 0.33 0.31 0.28 0.29 0.33 0.35 0.35 0.34", "r²SCAN, half a hole": "0.00 0.00 0.00 0.00 0.00 0.00 0.02 0.08 0.23 0.46 0.70 0.81 0.74 0.67 0.70 0.82 0.91 0.97 1.15 1.36 1.41 1.23 1.03 0.89 0.79 0.71 0.60 0.51 0.47 0.45 0.40 0.39 0.41 0.39 0.35 0.35 0.38 0.38 0.40 0.39 0.36", "LAK, whole hole": "0.00 0.00 0.00 0.00 0.00 0.00 0.02 0.08 0.21 0.51 0.80 0.82 0.72 0.64 0.72 0.87 0.89 0.85 1.00 1.21 1.12 0.85 0.69 0.59 0.50 0.45 0.42 0.36 0.32 0.32 0.33 0.30 0.31 0.33 0.31 0.29 0.31 0.33 0.33 0.33 0.32"}, "peaks_in_eV_(and_Mb)": {"r²SCAN, whole hole": "533.5 (0.90), 535.8 (0.92), 537.6 (1.26)", "r²SCAN, half a hole": "533.5 (0.81), 537.8 (1.42)", "LAK, whole hole": "533.2 (0.84), 535.8 (0.90), 537.6 (1.21)"}, "edge_eV": {"r²SCAN, whole hole": 532.23, "r²SCAN, half a hole": 532.06, "LAK, whole hole": 532.08}, "mean_energy_eV": {"r²SCAN, whole hole": 538.45, "r²SCAN, half a hole": 538.79, "LAK, whole hole": 538.42}}, "change_from_the_perfect_film_eV": {"edge": {"r²SCAN, whole hole": -0.18, "r²SCAN, half a hole": -0.3, "LAK, whole hole": -0.2}, "mean energy": {"r²SCAN, whole hole": 0.06, "r²SCAN, half a hole": -0.01, "LAK, whole hole": 0.07}}, "run_times": ["r²SCAN ground state, with core levels and field gradients, in VASP, 2 runs (167 to 168 atoms): 773 to 1,027 s each on 16 vCPUs (AMD EPYC, Intel Xeon).", "r²SCAN single point with a core hole, and its absorption at that density, in VASP, 2 runs (167 to 168 atoms): 2,136 to 2,168 s each on 16 vCPUs (AMD EPYC, Intel Xeon).", "r²SCAN single point with half a core hole, and its absorption at that density, in VASP, 2 runs (167 to 168 atoms): 1,617 to 1,940 s each on 16 vCPUs (Intel Xeon).", "LAK single point with a core hole, and its absorption at that density, in VASP, 2 runs (167 to 168 atoms): 2,176 to 3,898 s each on 16 vCPUs (Intel Xeon).", "LAK ground state, with core levels and field gradients, in VASP, 2 runs (167 to 168 atoms): 658 to 1,146 s each on 16 vCPUs (AMD EPYC)."]}